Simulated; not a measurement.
{"formula": "CuScS2", "space_group": "P3m1", "property": "point defect", "of": {"defect": "interstitial S"}, "method": {"name": "r²SCAN supercell at one k-point, searched from several starting structures in PBEsol, corrected for its size, and set against HSE06's band edges", "program": "VASP 6.6.1, with our DFT code for the band edges and the permittivity, and pydefect 0.10.1 for the correction", "known_error": "This sort of defect wasn't checked systematically, but donors' levels deeper than 0.1 eV were 0.4 eV from measured ones on average, and anion vacancies' 0.6 eV; formation energies were 0.5 eV off for Schottky and Frenkel pairs, nearly all in halides, and a like calculation of neutral oxygen vacancies was 0.8 eV off."}, "notes": ["Charges from 0 to −2 were calculated, in a supercell of 48 atoms whose images lie 9.6 Å apart. There, at one mean-value k-point, away from Γ, VASP relaxed nine defect structures with PBEsol, and then, with r²SCAN, the best at each charge that the defect held. A relaxation stops, often at its first step in the second functional, once it is predicted to gain under 4 meV more in the first or 8 meV in the second, and that gain is counted. One that runs out of steps may have up to 50 meV left. The size correction (after Kumagai and Oba) uses a static permittivity of 12 to 21 by axis.", "Only its likeliest places were calculated, so a lower one may have been missed. Only the nearest neighbours are listed, so longer bonds may be left out.", "The remaining notes are on the crystal's structure and ground state.", "r²SCAN puts Cu's and Ag's filled d levels too high, so such a compound's gap is typically 0.6 to 1.1 eV too narrow, and can close."], "caution": "Some of these results are doubtful; see the notes after them.", "structure": {"cell": {"a": 3.735, "c": 5.997}, "sites": [["Cu", "1a", 0, 0, 0], ["Sc", "1b", "1/3", "2/3", 0.3989], ["S", "1a", 0, 0, 0.6232], ["S", "1c", "2/3", "1/3", 0.1401]], "relaxed_in": "r²SCAN", "starting_structure": "a measured one from the Crystallography Open Database"}, "values": {"host_band_gap_eV": 1.89, "stable_charges": [0, -2], "further_charges_may_be_stable": true, "transition_levels": [{"charges": "0/-2", "above_valence_band_eV": 1.63, "below_conduction_band_eV": 0.26}], "formation_energy_with_fermi_level_at_valence_band_top_eV": {"0": 2.46, "-1": 4.7, "-2": 5.72}, "formation_energy_with_fermi_level_in_mid_gap_eV": 2.46, "growth_for_these_energies": {"favours_the_defect": "most", "chemical_potentials_from_elements_at_0_K_eV": {"S": -0.29}, "in_equilibrium_with": ["solid Sc₂S₃ from the Materials Project", "solid Cu₂ScS₄ from our own calculations"]}, "opposite_growth": {"chemical_potentials_from_elements_at_0_K_eV": {"S": -0.96}, "in_equilibrium_with": ["elemental Cu", "solid Sc₂S₃ from the Materials Project"], "adds_to_formation_energy_eV": 0.67}}, "ground_state": {"method": "r²SCAN", "program": "our DFT code", "energy_above_hull_meV_per_atom": 0, "magnetic_order": "none"}, "notes_on_the_results": {"notes": ["Aligned by the mean electrostatic potential, HSE06's valence-band top lies 0.55 eV below r²SCAN's, and its conduction-band bottom 0.23 eV above r²SCAN's, whose gap is 1.11 eV with the supercell's settings. Unless it is said below, a deep level stays put while those edges move, so its depth changes by that edge's shift.", "The level (0/−2) takes more than one electron at once (negative U), and there the charge −1 lies 0.61 eV higher.", "At a charge of −2, it has 3 Sc at 2.42 Å and 4 S at 2.66 to 2.94 Å. At a charge of 0, it has 1 S at 2.06 Å and 1 Sc at 2.45 Å, and one S atom has moved 1.1 Å away from it.", "From its element at 0 K, whatever else that would form, it costs 0.29 eV less.", "No run was made at a positive charge, since the search stops where PBEsol shows no level of the defect's own for more holes, so such a state isn't ruled out. That near the conduction-band bottom, and at so high a charge, (0/−2) may not lie in the gap at all, given the error of the correction for the cell's size."]}, "run_times": {"this_property": ["Our DFT code, r²SCAN single point (4 atoms, 144 k-points): 5 s on 4 vCPUs (AMD EPYC).", "Our DFT code, HSE06 single point with band energies (4 atoms, 243 k-points, bands at 2 k-points): 26 s on 16 vCPUs (AMD EPYC).", "Our DFT code, r²SCAN single point with band energies (4 atoms, 288 k-points, bands at 4 k-points): 6 s on 4 vCPUs (AMD EPYC).", "Our DFT code, r²SCAN DFPT Γ-point phonons, permittivity and Born charges with their ground state (4 atoms, 243 k-points, further k-points of its own for the field's response): 38 s on 4 vCPUs (AMD EPYC).", "pydefect, finite-size charge corrections, 6 runs: 2 to 3 s each on 4 vCPUs (AMD EPYC), summing to 15 s.", "Its runs, timed or not, include those on the perfect crystal, and any on an element, but not those behind its hull of competing phases."]}}